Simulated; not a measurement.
{"formula": "La2RhGe3", "space_group": "Fmmm", "property": "orbital make-up of the electronic states", "method": {"name": "r²SCAN, with Löwdin's projections of the states", "program": "our DFT code", "known_error": "In our tests on 61 crystals, our DFT code and VASP agreed within 0.05 eV on a centre and 1 point on a share nine times in ten, but another choice of orbitals often changes a share by 10 to 60% of itself, and typically moves a centre by 0.1 eV, or by 0.3 for an early metal's d and 0.7 for a metal's p."}, "notes": ["Our DFT code projects the states on free atoms' orbitals, made orthogonal by Löwdin's method, and our own script averages over energy, so counts and shares are approximate.", "A shell's centre is the mean energy of the middle 80% of its filled states, over all its element's atoms, and its marks are the means around their 10% and 90% points. Its count includes its share of the bonds, so a formally empty shell has one too.", "Energies are from the Fermi level, and states are counted down to −12 eV, or −17 for La 5d, Ge 4s and Ge 4p. A shell may have gaps between its marks, so its centre is a mean and needn't be a level. Weight in a distant band can pull a mark far out, and the centre too.", "Densities of states are of both spins, and are converged to about 5%, except beside narrow peaks and in dips. Those at the Fermi level are averaged over about 0.1 eV, so beside a steep edge they take in its tail.", "The rest of the states lies in shells that aren't named, such as most elements' outer s, or in no orbital, as between the atoms. Most metals' empty p shells aren't projected on, so their neighbours' counts and shares take in part of that weight.", "The d shell of La is wide enough to take in part of the neighbours' states, so its weight in the filled states and at the Fermi level can be too high.", "The f shell of La is empty in the free atom, so its count is mixed in from other states, and its weight in the filled states and at the Fermi level depends much on the projection."], "structure": {"cell": {"a": 8.668, "b": 8.582, "c": 14.79}, "sites": [["La", "8f", 0.25, 0.25, 0.25], ["La", "8g", 0.2464, 0, 0], ["Rh", "8i", 0, 0, 0.1657], ["Ge", "8i", 0, 0, 0.3313], ["Ge", "16m", 0, 0.2484, 0.0845]], "relaxed_in": "r²SCAN", "starting_structure": "a calculated one from the Alexandria database"}, "values": {"filled_shells": {"La 5d": {"electrons_per_atom": 2.0, "centre_eV": -2.43, "lower_mark_eV": -7.7, "upper_mark_eV": -0.5}, "La 4f": {"electrons_per_atom": 0.2, "centre_eV": -1.65, "lower_mark_eV": -4.9, "upper_mark_eV": -0.4}, "Rh 4d": {"electrons_per_atom": 8.4, "centre_eV": -2.34, "lower_mark_eV": -3.8, "upper_mark_eV": -1.0}, "Ge 4s": {"electrons_per_atom": 1.3, "centre_eV": -8.83, "lower_mark_eV": -10.8, "upper_mark_eV": -4.5}, "Ge 4p": {"electrons_per_atom": 2.8, "centre_eV": -2.89, "lower_mark_eV": -6.6, "upper_mark_eV": -0.8}}, "states_at_the_fermi_level_per_eV_per_atom": 0.27, "mean_states_per_eV_per_atom_in_ranges_from_the_fermi_level": {"−1.5 to 0 eV": 0.64, "−0.3 to 0 eV": 0.25, "0 to 0.3 eV": 0.47, "0 to 1.5 eV": 0.47}, "shares_at_the_fermi_level_percent": {"La 5d": 45, "Ge 4p": 30, "Rh 4d": 12, "La 4f": 5, "Ge 4s": 1, "the rest": 8}, "states_at_the_fermi_level_per_eV_per_atom_of_its_element": {"La 5d": 0.36, "La 4f": 0.036, "Rh 4d": 0.2, "Ge 4s": 0.005, "Ge 4p": 0.16}}, "ground_state": {"method": "r²SCAN", "program": "our DFT code", "energy_above_hull_meV_per_atom": 0, "magnetic_order": "none"}, "notes_on_the_results": {"notes": ["Within 1.5 eV of the Fermi level the density of states, per eV and atom and averaged over about 0.1 eV, is highest (1.05) at −1.25 eV. Within 1.5 eV of the Fermi level it is lowest (0.18) at −0.10 eV."]}, "run_times": {"this_property": ["Our DFT code, r²SCAN single point with density of states (12 atoms, 7×7×7 k-mesh, 12×12×12 k-mesh for the density of states): 63 s on 16 vCPUs (AMD EPYC)."]}}